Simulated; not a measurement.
{"formula": "Mg3In2Bi", "space_group": "P4/mmm", "property": "relaxed structure and formation energy", "method": {"name": "r²SCAN", "program": "our DFT code", "known_error": "On alloys and other crystals with few anions or none in our tests, it missed measured formation enthalpies by 0.05 eV per atom and volumes by 1.5% on average. Its competing phases and elements may have used any of our builds. Put on one zero, their energies agreed within 0.13 meV per atom in nine of ten, but about one magnetic run in fifty ended in another state."}, "notes": ["A learned potential took the relaxation's first steps, and DFT finished it. No distortion of lower symmetry was looked for, except any that an order of spins or orbitals brings, so the crystal may be unstable against one.", "The values with spin–orbit coupling rest on a further run, with no atom moved. All the others leave it out. In our tests on six compounds, our DFT code and VASP differed by 0.01 eV per atom on average in the coupling's effect on the formation energy.", "The hull is built from a list of measured and predicted phases of these elements, in the same method. Most of those were relaxed by a learned potential and then loosely by DFT, which in a few left the potential's cell as it was.", "Without spin–orbit coupling, which lowers free atoms of Tl, Pb, Bi and Po, the cohesive energy is too high.", "The states at the Fermi level are averaged over about 0.1 eV.", "A label such as Mg1 counts that element's sites, in the structure's order.", "The formation energy is relative to hcp Mg, tetragonal In and rhombohedral Bi.", "Our list of phases has no other structure of this formula, so none was compared."], "structure": {"cell": {"a": 3.336, "c": 13.017}, "sites": [["Mg", "1a", 0, 0, 0], ["Mg", "2g", 0, 0, 0.3199], ["In", "2h", 0.5, 0.5, 0.1611], ["Bi", "1d", 0.5, 0.5, 0.5]], "relaxed_in": "r²SCAN", "before_relaxation": {"source": "a calculated one from the Alexandria database", "space_group": "P4/mmm", "cell": {"a": 3.328, "c": 13.486}, "sites": [["Mg", "1a", 0, 0, 0], ["Mg", "2g", 0, 0, 0.3222], ["In", "2h", 0.5, 0.5, 0.1633], ["Bi", "1d", 0.5, 0.5, 0.5]]}}, "values": {"formation_energy_eV_per_atom": -0.097, "energy_above_hull_meV_per_atom": 110, "cohesive_energy_eV_per_atom": 2.13, "band_gap_eV": 0.0, "states_at_fermi_level_per_eV_per_atom": 0.39, "unenhanced_sommerfeld_coefficient_mJ_per_K2_per_mol_of_atoms": 0.93, "density_g_per_cm3": 5.86, "volume_Å3_per_atom": 24.14, "magnetic_order": "none", "formation_energy_with_spin_orbit_eV_per_atom": -0.086, "band_gap_with_spin_orbit_eV": 0.0, "states_at_fermi_level_with_spin_orbit_per_eV_per_atom": 0.4, "dimensions_of_bonding": 3, "is_polar": false, "nearest_neighbours_Å": {"Mg–In": 3.14, "Mg–Bi": 3.33}, "neighbours": {"Mg1": "8 In at 3.16 Å and 4 Mg at 3.34 Å [cuboctahedron]", "Mg2": "4 In at 3.14 Å, 4 Bi at 3.33 Å and 4 Mg at 3.34 Å [cuboctahedron]", "In": "8 Mg (4 at 3.14 and 4 at 3.16 Å) and 4 In at 3.34 Å [cuboctahedron]", "Bi": "8 Mg at 3.33 Å and 4 Bi at 3.34 Å [cuboctahedron]"}, "lowest_mixture_of_other_formulas": [{"formula": "Mg3In4", "space_group": "Cmmm", "share_of_atoms": 0.583, "formation_energy_eV_per_atom": -0.123, "structure_is_by_analogy": true}, {"formula": "Mg3Bi2", "space_group": "Ia-3", "share_of_atoms": 0.417, "formation_energy_eV_per_atom": -0.324, "structure_is_from": "the Materials Project"}], "energy_above_that_mixture_meV_per_atom": 110}, "notes_on_the_results": {"notes": ["No moments survive from a start with parallel spins."]}, "run_times": {"relaxation_and_ground_state": ["The learned potential PET-MAD, first guess at the structure, which DFT may not use (6 atoms): 10 s on 4 vCPUs (Intel Xeon).", "Our DFT code, r²SCAN single point, 4 runs (6 atoms): from 8 s (256 k-points, light settings) to 13 s (676 k-points) on 4 vCPUs (AMD EPYC), summing to 43 s.", "Our DFT code, r²SCAN relaxation (6 atoms, 256 k-points, 4 steps): 13 s on 4 vCPUs (AMD EPYC).", "Our DFT code, r²SCAN single point with band energies (6 atoms, 288 k-points, bands at 169 k-points): 17 s on 4 vCPUs (AMD EPYC).", "Our DFT code, r²SCAN single point with density of states (6 atoms, 144 k-points, 1,152-point k-mesh for the density of states): 12 s on 4 vCPUs (AMD EPYC).", "Our DFT code, r²SCAN+SOC single point with density of states (6 atoms, 144 k-points, 1,152-point k-mesh for the density of states): 11 s on 16 vCPUs (AMD EPYC).", "Together these used 9.3 vCPU-minutes."]}}